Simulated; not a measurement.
{"formula": "KCu3F9", "space_group": "Amm2", "property": "band gap", "method": {"name": "HSE06, without phonons or spin–orbit coupling", "program": "dft", "known_error": "In our tests HSE06 left no gap in two magnets that are measured to have one of about 1 eV or more."}, "notes": ["The calculation keeps the crystal's symmetry, so it could miss a gap that needs orbitals or charges to order, or atoms to pair.", "The remaining notes are on the crystal's structure and ground state.", "A non-collinear magnetic order, of which none was calculated, may be lower.", "Without a U, r²SCAN can turn an insulating oxide or halide with moments into a metal.", "r²SCAN can give a metal moments that are too large, or that the real one lacks, and can choose the wrong order."], "structure": {"cell": {"a": 3.851, "b": 12.457, "c": 7.205}, "sites": [["K", "2a", 0, 0, 0], ["Cu", "2b", 0.5, 0, 0.44], ["Cu", "4e", 0.5, 0.2497, 0.6892], ["F", "2a", 0, 0, 0.4302], ["F", "4d", 0, 0.2472, 0.1886], ["F", "4e", 0.5, 0.0993, 0.2365], ["F", "4e", 0.5, 0.1023, 0.6312], ["F", "4e", 0.5, 0.2032, 0.9384]], "relaxed_in": "r²SCAN", "starting_structure": "a calculated one from the Alexandria database"}, "values": {"band_gap_eV": 0.0}, "ground_state": {"method": "r²SCAN", "program": "dft", "energy_above_hull_meV_per_atom": 1, "band_gap_eV": 0.0, "magnetic_order": "antiferromagnetic"}, "notes_on_the_results": {"notes": ["The remaining notes are on the crystal's structure and ground state.", "The crystal's relaxation began in space group P6/mmm with 13 atoms in the primitive cell, and didn't keep that symmetry."]}, "run_times": {"this_property": ["HSE06 single point with band energies (26 atoms, 48 k-points, bands at 5 k-points, spin-polarised): 4.2 min on 16 vCPUs (Intel Xeon).", "HSE06 single point with band energies (26 atoms, 48 k-points, bands at 5 k-points, spin-polarised): 3.6 min on 32 vCPUs (Intel Xeon).", "PBEsol+U single point, 2 runs (26 atoms, 8 k-points, spin-polarised): 15 to 20 s each on 4 vCPUs (Intel Xeon).", "PBEsol+U search for the lowest filling of the orbitals (26 atoms, 8 k-points, spin-polarised, light settings): 2.3 min on 4 vCPUs (Intel Xeon).", "Together these used 3.2 vCPU-hours."]}}